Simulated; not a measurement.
{"formula": "ZrSn2", "space_group": "Fddd", "property": "Bader charges", "method": {"name": "r²SCAN, with Bader's analysis of the density", "program": "our DFT code", "known_error": "In our tests on over 100 crystals, our DFT code's and VASP's mean charges of an element differed by 0.01 e in the median, and by about 0.3 e at most, in perchlorates, where our DFT code's match a calculation with all the electrons."}, "notes": ["A Bader charge is not an oxidation state: in a salt it's usually smaller, and in an alloy it also counts how the atoms share the space.", "Our own script averages the atoms' charges, and gives any maximum of the density on a bond between two like atoms of a non-metal or metalloid to those atoms.", "Electrons between the atoms, as in an electride, count as an atom's unless the density has a maximum there.", "The values leave out spin–orbit coupling."], "caution": "The crystal's structure or ground state is in some doubt; see the notes after the results.", "values": {"mean_charges_e": {"Zr": 1.24, "Sn": -0.62}, "mean_basin_volumes_Å3": {"Zr": 16.9, "Sn": 25.8}}, "structure": {"origin_choice": 2, "cell": {"a": 5.686, "b": 9.666, "c": 9.954}, "sites": [["Zr", "8a", 0.125, 0.125, 0.125], ["Sn", "16f", 0.125, 0.456, 0.125]], "relaxed_in": "r²SCAN", "starting_structure": "a calculated one from the Materials Project"}, "ground_state": {"method": "r²SCAN", "program": "our DFT code", "energy_above_hull_meV_per_atom": 0, "magnetic_order": "none"}, "notes_on_the_results": {"notes": ["The remaining notes are on the crystal's structure and ground state.", "Learned potentials relaxed some other structures of this formula and put them higher, and DFT didn't calculate them, so one may still be lower."]}, "run_times": {"this_property": ["Our DFT code, r²SCAN single point with Bader charges (6 atoms, 9×9×9 k-mesh): 13 s on 4 vCPUs (AMD EPYC)."]}}